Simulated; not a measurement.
{"property": "segregation of a dopant, solute or vacancy to a planar fault", "host": "Ru", "host_structure": "fcc", "fault": "intrinsic stacking fault on (1 1 1)", "guest": "Ag on a site of Ru", "series": ["Guests on sites of Ru at the intrinsic stacking fault on (1 1 1) in fcc Ru"], "definition": "A segregation energy is that of the cell with the guest at a site, less that with it at the reference, 12.0 Å from the fault's middle. A negative one means that the fault binds the guest.", "method": "r²SCAN in VASP 6.6.1, with plane waves and PAW, in a fixed periodic cell of 132 sites, in which the faults lie 24 Å apart and the guest 9.3 Å from its images. The learned potential PET-MAD, which knows no charge, relaxed 15 starts, with the guest or its neighbours pushed off each site. r²SCAN relaxed every atom, from each ideal site, with no shake to break a start's symmetry. It took the PAW files Ru and Ag, and our own optimiser moved the atoms. Any Bader charges are critic2's, on VASP's grid, and any moments are within the PAW spheres. The plane waves had a cutoff of 350 eV, with Gaussian smearing of 0.2 eV, and energies are taken to zero width. It was relaxed on 4×4×1 k-points, and its energy is on 7×7×2. Each final structure was run with and without spin, on the coarser mesh, and the lower state kept. PBEsol and RPBE repeated the main sites as single points on r²SCAN's structures, at 350 and 350 eV. The structures were scaled by 0.993 for PBEsol and 1.009 for RPBE, which brings the pure host to that functional's own volume. There is no spin–orbit coupling, and no vibration or temperature. Neighbours are listed out to 3.27 Å, or to 1.22 times the nearest one's distance if that is more. The clean fault's and the perfect crystal's values are from smaller cells, with their own meshes and cutoffs.", "known_errors": "No segregation energy has been checked directly. The changes that they imply in an intrinsic fault's energy missed their check against four measured alloys of Cu and Ag, with 5 to 10% of solute: all fell, as measured, but the median error was 75% (8 mJ/m²), and the three of Cu fell too far. Wider or longer cells, or denser k-meshes, moved the energies of ten substitutional solutes in nonmagnetic elemental metals by 0.005 eV (5%) on average, and at most by 0.02. Larger cells weren't tried in compounds. A search with three times the starts and no symmetry changed one of 13 cases drawn at random, none of them an interstitial, by over 0.01 eV. That was Ni in TiN, by 0.06, which can leave its site in several directions. A metal's expansion is an estimate, corrected by the finer mesh's stress and a guessed stiffness, and can differ by 0.05 Å from its relaxed structure's. Any checks and tests that are quoted were made in another program, our DFT code, on like cells. On six nonmagnetic solutes in metals, the two programs' segregation energies differed on average by 0.005 eV (6%) in r²SCAN, and 0.006 (9%) in PBEsol and RPBE.", "doubts": ["Some of these results are doubtful; see the notes after them."], "segregation_energy_on_the_site_nearest_the_fault's_middle_eV": {"r2SCAN": 0.616, "PBEsol": 0.585, "RPBE": 0.586}, "agreement": "The methods agree on the sign. They span 0.031, or 5% of their mean size.", "lowest_site_near_the_fault": {"height_ang": -5.43, "segregation_energy_eV": {"r2SCAN": -0.084, "PBEsol": -0.081, "RPBE": -0.078}}, "sites": [{"height_ang": -1.05, "segregation_energy_eV": {"r2SCAN": 0.616, "PBEsol": 0.585, "RPBE": 0.586}, "r2SCAN": {"without_the_guest": {"stacking": "hexagonal", "neighbours_ang": "3 Ru at 2.614, 3 Ru at 2.658, 6 Ru at 2.677"}, "neighbours_ang": "9 Ru at 2.708, 3 Ru at 2.715", "move_off_the_site_ang": 0.06, "bader_charge_e": -0.1, "segregation_on_the_coarser_mesh_eV": 0.656}}, {"height_ang": -3.22, "segregation_energy_eV": {"r2SCAN": 0.121, "PBEsol": 0.117, "RPBE": 0.114}, "r2SCAN": {"without_the_guest": {"stacking": "cubic", "neighbours_ang": "3 Ru at 2.658, 6 Ru at 2.677, 3 Ru at 2.696"}, "neighbours_ang": "6 Ru at 2.734, 6 Ru at 2.745", "move_off_the_site_ang": 0.04, "bader_charge_e": -0.1, "segregation_on_the_coarser_mesh_eV": 0.18}}, {"height_ang": -5.43, "segregation_energy_eV": {"r2SCAN": -0.084, "PBEsol": -0.081, "RPBE": -0.078}, "r2SCAN": {"without_the_guest": {"stacking": "cubic", "neighbours_ang": "3 Ru at 2.666, 6 Ru at 2.677, 3 Ru at 2.696"}, "neighbours_ang": "6 Ru at 2.744, 6 Ru at 2.754", "move_off_the_site_ang": 0.02, "bader_charge_e": -0.1, "segregation_on_the_coarser_mesh_eV": -0.05}}, {"height_ang": -9.79, "segregation_energy_eV": {"r2SCAN": -0.032}, "r2SCAN": {"without_the_guest": {"stacking": "cubic", "neighbours_ang": "9 Ru at 2.676, 3 Ru at 2.682"}, "neighbours_ang": "6 Ru at 2.744, 6 Ru at 2.754", "move_off_the_site_ang": 0.0, "bader_charge_e": -0.1, "segregation_on_the_coarser_mesh_eV": -0.036}}, {"height_ang": -11.97, "role": "the reference", "stands_at_eV": 0.0, "r2SCAN": {"without_the_guest": {"stacking": "cubic", "neighbours_ang": "12 Ru at 2.676"}, "neighbours_ang": "6 Ru at 2.743, 6 Ru at 2.752", "move_off_the_site_ang": 0.0, "bader_charge_e": -0.1}}], "change_in_the_fault's_energy_for_each_percent_of_those_sites_mJ_per_m2": {"about": "It's an estimate for dilute guests spread at random, with no segregation. One part sums the energies on the 6 atomic planes of Ru nearest the fault, and is uncertain by about 5.0, from the reference alone. The other is from the fault's own stress, as each per cent changes the lattice by +0.087%, taken as alike along all axes.", "r2SCAN": 27.6, "its_parts": {"from_the_sites": 33.8, "from_the_lattice": -6.1}}, "relaxation_volume_at_the_reference_from_the_cell's_pressure_r2SCAN_ang3": 3.5, "clean_fault_r2SCAN": {"energy_mJ_per_m2": -605, "expansion_along_the_normal_ang": -0.1, "volume_for_each_site_ang3": 13.51}, "perfect_crystal_r2SCAN": {"space_group": "Fm-3m (225)", "unstrained_cell_to_which_the_indices_refer": {"a_ang": 3.786, "b_ang": 3.786, "c_ang": 3.786, "alpha": 90.0, "beta": 90.0, "gamma": 90.0}, "bulk_modulus_at_fixed_shape_and_sites_GPa": 333}, "structures_r2SCAN": {"about": "The atoms are those nearest the guest, in Å from it, with z along the fault's normal.", "cell_ang": [[8.031, -4.637, 0.0], [0.0, 9.273, 0.0], [0.0, 0.0, 23.945]], "at_a_height_of_-1.05_ang": ["Ag 0.000 0.000 0.000", "Ru 1.355 2.343 0.062", "Ru 2.707 0.002 0.062", "Ru -1.352 -2.345 0.062", "Ru 1.352 -2.345 0.062", "Ru -2.707 0.002 0.062", "Ru -1.355 2.343 0.062", "Ru 1.343 0.775 2.223", "Ru 0.000 -1.551 2.223", "Ru -1.343 0.775 2.223", "Ru 1.396 0.806 -2.185", "Ru 0.000 -1.612 -2.185", "Ru -1.396 0.806 -2.185", "Ru -2.670 -1.541 -2.087", "Ru 2.670 -1.541 -2.087", "Ru 0.000 3.083 -2.087", "Ru -2.673 -1.543 2.168", "Ru 2.673 -1.543 2.168", "Ru 0.000 3.086 2.168", "Ru 0.000 0.000 4.334", "Ru -1.333 -0.770 -4.316", "Ru 0.000 1.540 -4.316", "Ru 1.333 -0.770 -4.316", "Ru 2.682 3.080 -2.110", "Ru 4.008 0.783 -2.110", "Ru -1.326 -3.863 -2.110", "Ru 1.326 -3.863 -2.110", "Ru -4.008 0.783 -2.110", "Ru -2.682 3.080 -2.110", "Ru 1.339 -3.869 2.175"], "at_the_reference": ["Ag 0.000 0.000 0.000", "Ru 1.372 2.376 0.000", "Ru 2.743 0.000 0.000", "Ru -1.372 -2.376 0.000", "Ru 1.372 -2.376 0.000", "Ru -2.743 0.000 0.000", "Ru -1.372 2.376 0.000", "Ru 1.378 0.795 -2.246", "Ru -1.378 -0.795 2.246", "Ru 1.378 -0.795 2.246", "Ru 0.000 -1.591 -2.246", "Ru 0.000 1.591 2.246", "Ru -1.378 0.795 -2.246", "Ru 2.660 1.536 2.171", "Ru -2.660 -1.536 -2.171", "Ru 0.000 -3.071 2.171", "Ru 2.660 -1.536 -2.171", "Ru -2.660 1.536 2.171", "Ru 0.000 3.071 -2.171", "Ru -4.006 -0.777 2.193", "Ru 2.676 3.081 -2.193", "Ru -2.676 -3.081 2.193", "Ru 4.006 0.777 -2.193", "Ru -1.330 -3.858 -2.193", "Ru 2.676 -3.081 2.193", "Ru 1.330 -3.858 -2.193", "Ru 4.006 -0.777 2.193", "Ru -4.006 0.777 -2.193", "Ru -1.330 3.858 2.193", "Ru -2.676 3.081 -2.193"]}, "notes_on_the_results": {"doubts": ["The two farthest sites differ by 0.032 eV, or 5% of the largest energy near the fault, so the reference is that uncertain."]}, "run_times": ["r²SCAN relaxation of the perfect crystal, in VASP (1 atoms): 294 s on 16 vCPUs (AMD EPYC).", "r²SCAN relaxation of a fault, with single points of it and of the perfect crystal, in VASP (11 atoms): 1,839 s on 32 vCPUs (AMD EPYC).", "a search of a guest's sites and forms on the learned potential PET-MAD (132 atoms): 58 s on 16 vCPUs (AMD EPYC).", "r²SCAN runs of the wide cell without a guest, in VASP, 2 runs (132 atoms): 5,314 to 8,462 s each on 32 vCPUs (AMD EPYC).", "r²SCAN relaxation and single point of a guest at one site, in VASP, 5 runs (132 atoms): 3,863 to 8,299 s each on 32 vCPUs (AMD EPYC, Intel Xeon).", "PBEsol search for the perfect crystal's volume, in VASP (1 atoms): 49 s on 16 vCPUs (AMD EPYC).", "PBEsol single points on r²SCAN's structures, in VASP, 4 runs (132 atoms): 2,615 to 3,105 s each on 32 vCPUs (AMD EPYC).", "RPBE search for the perfect crystal's volume, in VASP (1 atoms): 65 s on 16 vCPUs (AMD EPYC).", "RPBE single points on r²SCAN's structures, in VASP, 4 runs (132 atoms): 2,736 to 3,666 s each on 32 vCPUs (AMD EPYC)."]}